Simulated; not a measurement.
{"formula": "FrNp2O6", "space_group": "P-1", "property": "refractive index and optical absorption", "method": {"name": "r²SCAN by independent particles, moved to HSE06's gap, without excitons, local fields, phonons or spin–orbit coupling", "program": "dft", "known_error": "We have no test on magnets, and in our tests on 54 other crystals with direct gaps over 1.2 eV, it missed the refractive index measured below the gap by 3% on average."}, "notes": ["Spin–orbit coupling, which is left out, splits a partly filled f shell, and may change the gap and this spectrum markedly.", "The onsets share the error of HSE06's gap. We have no test on such magnets, and in our tests on four magnetic dioxides of actinides HSE06 missed the measured gap by 0.3 eV on average.", "Coordinates of k are in the reciprocal axes of the conventional cell.", "The remaining notes are on the crystal's structure and ground state.", "Nearly all the compounds of Fr from which the hull is built are copies of like elements' compounds, so a missing competing phase is likelier than usual.", "A partly filled 5f shell has several states in r²SCAN, and a calculation can end in one that is up to 0.1 eV per atom above the lowest, with another gap and another ranking of the magnetic orders. An order of the 5f electrons can distort a crystal far more here than it really does: in our tests it strained a cubic one by 3.5%.", "The ground state's moments on neptunium are the spins alone, without the orbital moments that spin–orbit coupling brings. The real moments on neptunium, and their order, may be quite different, or they may vanish.", "r²SCAN puts the filled 5f levels of neptunium too high and the empty ones too low, so the real gap may be much wider than r²SCAN's, as it was by 1.5 to 2 eV in our tests of three dioxides.", "With spin–orbit coupling a gap in r²SCAN is usually too narrow, so it needn't be nearer the real one than the gap without.", "r²SCAN can choose the wrong magnetic order, or give one to a crystal that really has none."], "caution": "Some of these results are doubtful; see the notes after them.", "structure": {"cell": {"a": 7.9, "b": 7.912, "c": 7.914, "alpha": 90.11, "beta": 119.66, "gamma": 119.72}, "sites": [["Fr", "2i", 0.2496, 0.6248, 0.3842], ["Np", "1a", 0, 0, 0], ["Np", "1b", 0, 0, 0.5], ["Np", "1d", 0.5, 0, 0], ["Np", "1e", 0.5, 0.5, 0], ["O", "2i", 0.1303, 0.052, 0.3308], ["O", "2i", 0.2086, 0.9133, 0.6689], ["O", "2i", 0.2223, 0.2894, 0.0631], ["O", "2i", 0.2817, 0.9366, 0.0745], ["O", "2i", 0.2864, 0.3281, 0.7075], ["O", "2i", 0.3663, 0.6619, 0.9273]], "relaxed_in": "r²SCAN", "starting_structure": "a guess, made by putting other elements into another crystal's structure, with its cell estimated from like compounds, by learned potentials and a fit to DFT's volumes"}, "values": {"refractive_index_at_long_wavelengths": 1.97, "electronic_permittivity": 3.87, "refractive_index_at_589_nm": 2.03, "refractive_index_at_589_nm_by_polarisation": {"at 60° from a": 1.98, "at 36° from c": 2.03, "at 47° from b": 2.06}, "birefringence_at_long_wavelengths": 0.057, "birefringence_at_589_nm": 0.074, "abbe_number": 20, "onset_of_direct_absorption_at_1_per_μm_eV": 3.13, "onset_above_band_gap_eV": 0.09, "onset_of_direct_absorption_at_10_per_μm_eV": 4.83, "direct_absorption_at_589_nm_per_μm": 0, "efficiency_of_an_ideal_solar_cell_0.5_μm_thick_by_direct_absorption_percent": 3.3}, "ground_state": {"method": "r²SCAN", "program": "dft", "energy_above_hull_meV_per_atom": 0, "magnetic_order": "ferrimagnetic"}, "notes_on_the_results": {"notes": ["Every transition is moved up by 1.97 eV, which makes the least direct gap 3.08 eV, as in HSE06. The band gap in HSE06 is 3.04 eV, and without phonons nothing is absorbed between the two.", "The transition across r²SCAN's least direct gap, at the zone-boundary point k = (0.5, −0.5, 0), is weak: its Kane energy 2|p|²/m is 0.02 eV, as a mean over polarisations. No transition at that point up to 3.0 eV higher has a mean Kane energy of 1 eV.", "Some polarisation reaches 1 per μm at 3.08 eV, and at 3.18 eV all of them do, a spread of 0.10 eV. The first polarisation lies at 41° from b and the last at 48° from b, 83° apart.", "Up to 10 eV, the mean ε₂, smoothed by 0.1 eV, has peaks of 0.67 at 3.9 eV and 4.2 at 8.6 eV.", "Sunlight (AM1.5G) offers 1.6 mA/cm² above the band gap of 3.04 eV, of which a film 500 nm thick on a mirror, with no reflection at its front, absorbs 1.3. With only the radiative loss of a perfect absorber with that gap, a film's efficiency would be 3.3%. That is as uncertain as the absorption near the edge.", "The shift exceeds the gap that it corrects, so the strength of the absorption near the edge is uncertain. Where that absorption is strong, the index is uncertain too, even at long wavelengths. In a magnet one shift for all transitions is crude, and those within an ion's own shell, which colour many such crystals, are missing. With Np, spin–orbit coupling could lower the edge by anything from almost nothing to about 1.2 eV, and no value from this spectrum is corrected for that. If p, d or f levels of Np form a band edge, spin–orbit coupling mixes them, which can brighten a weak or forbidden transition, though not one that parity forbids, and can shrink the spread between polarisations. r²SCAN misplaces the f levels of Np, so the transitions from or to them are unreliable.", "The remaining notes are on the crystal's structure and ground state.", "The crystal's relaxation began in space group Fd-3m with 18 atoms in the primitive cell, and didn't keep that symmetry.", "Against the structure on which the magnetic orders were first compared, the lowest one's relaxation strains the crystal by up to 1.4% and shifts atoms by up to 0.26 Å."]}, "run_times": {"this_property": ["HSE06 single point with band energies, 2 runs (18 atoms, 3×3×3 k-mesh, bands at 9 k-points, spin-polarised): 10 to 31 min each on 32 vCPUs.", "PBEsol+U single point, 2 runs (18 atoms, 12 k-points, spin-polarised): 54 s to 10 min each on 4 vCPUs (Intel Xeon).", "PBEsol+U search for the lowest filling of the orbitals (18 atoms, 12 k-points, spin-polarised, light settings): 14 min on 4 vCPUs (Intel Xeon).", "r²SCAN single point with independent-particle optics (18 atoms, 5×5×5 k-mesh, 117 empty bands, k·p interpolation between the k-points, spin-polarised): 14 min on 32 vCPUs (AMD EPYC).", "r²SCAN single point with independent-particle optics (18 atoms, 5×5×5 k-mesh, 1 k-point for the optics, 74 empty bands, spin-polarised): 6.4 min on 16 vCPUs (Intel Xeon).", "Together these used 33 vCPU-hours."]}}